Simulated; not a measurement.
{"formula": "HfMnRhPt", "space_group": "I-4m2", "property": "magnetocrystalline anisotropy and orbital moments", "method": {"name": "r²SCAN with spin–orbit coupling, in the projected form, by second variation, summed by tetrahedra", "program": "dft", "known_error": "On 20 ferromagnetic metals in our tests, given their measured structures and orders, it had the measured easy direction for 16 and the anisotropy constant within a factor of two for 10, but another order can reverse its sign. r²SCAN has no unique form for spins that can tilt. On 60 random magnets with small cells, in the DFT code but with smearing, older PAW data and coarser k-meshes, the spin–orbit part in its multicollinear form, which we trust less, differed from the projected form's by a median of 21%, and had the other sign for 6. In the projected form, second variation came within 10% of self-consistent runs for 56 of the 58 of those that had both."}, "notes": ["These values belong to the calculated collinear order, which may well not be the real one, and another order would have others.", "The anisotropy field is 2K/M, the magnetic hardness is √(K/μ₀M²), and the bound on the energy product is for a coercivity as large as that field.", "With so heavy an element, second variation can be a third off a self-consistent result.", "The remaining notes are on the crystal's structure and ground state.", "r²SCAN can give a metal moments that are too large, or that the real one lacks, and can choose the wrong order."], "values": {"anisotropy_constant_MJ_per_m3": 0.61, "anisotropy_energy_meV_per_magnetic_atom": 0.25, "easy_axis": "c", "direction_is_clear_of_the_k_point_error": true, "anisotropy_field_T": 1.8, "magnetic_hardness_parameter": 1.02, "bound_on_the_energy_product_kJ_per_m3": 147, "spin_magnetisation_T": 0.86, "orbital_moments_μB": {"spins along c": {"Hf": -0.003, "Mn": 0.015, "Rh": 0.028, "Pt": 0.03}, "spins along a": {"Hf": -0.002, "Mn": 0.013, "Rh": 0.026, "Pt": 0.035}}}, "structure": {"cell": {"a": 4.633, "c": 6.03}, "sites": [["Hf", "2a", 0, 0, 0], ["Mn", "2b", 0, 0, 0.5], ["Rh", "2c", 0, 0.5, 0.25], ["Pt", "2d", 0, 0.5, 0.75]], "relaxed_in": "r²SCAN", "starting_structure": "a calculated one from the Alexandria database"}, "ground_state": {"method": "r²SCAN", "program": "dft", "energy_above_hull_meV_per_atom": 52, "magnetic_order": "ferromagnetic"}, "notes_on_the_results": {"notes": ["Spin–orbit coupling is added to the collinear state by second variation. In r²SCAN the spin moments within atomic spheres are Mn 4.17, Rh 0.34, Pt 0.16 μB. The magnetic atoms are taken to be those of Mn.", "The easy axis is c. Spins at right angles to it, along a, cost 0.246 meV per magnetic atom more, so K = 0.61 MJ/m³, to within about 0.12 from the k-points and how they are summed.", "In meV per magnetic atom, the energy along a less that along c is made of +0.224 from spin–orbit coupling in second variation with smearing, +0.024 from removing the smearing and −0.001 from the dipolar fields between the atoms (without a sample's shape). Half the change in each element's spin–orbit energy is Hf +0.195, Mn +0.138, Rh −0.049, Pt −0.080. That splits what two elements cause together equally between them, and would add up to the first part if second order were exact.", "Orbital moments are means over a site's atoms, projected on orthogonalised (Löwdin) atomic orbitals, in second variation, and positive where parallel to the atom's spin.", "The dipolar part is summed over the spin density of the run without spin–orbit coupling. It leaves out each atom's field on itself, taking an atom to be all the points that lie nearest to it. With touching spheres as the atoms, it would be −0.002 meV per magnetic atom, in place of −0.001.", "In its projected form, r²SCAN sees the spin density only along the direction that is being tested, so a tilt of the spins away from that direction has no exchange field.", "The finest k-mesh has 10,368 points. The directions' energies are summed on it by tetrahedra, which have no smearing but converge more slowly with the k-mesh. The density, the spin and orbital moments and the elements' shares have a Gaussian smearing of 0.1 eV. The PAW data and the cutoff, of 627 eV, are the defaults of the DFT code.", "The anisotropy is for 0 K, and includes the dipolar energy. We haven't tested the orbital moments against measurements. The anisotropy belongs to the distorted crystal, and can be quite different in space group F-43m, with which the relaxation began.", "The remaining notes are on the crystal's structure and ground state.", "The crystal's relaxation began in space group F-43m with 4 atoms in the primitive cell, and didn't keep that symmetry."]}, "run_times": {"this_property": ["r²SCAN single point (8 atoms, 384 k-points, spin-polarised): 51 s on 4 vCPUs (Intel Xeon).", "NumPy and SciPy, dipolar sum over the spin density: 2 s on 4 vCPUs (Intel Xeon).", "r²SCAN single point with force-theorem magnetic anisotropy, continued from the converged state, 2 runs (8 atoms, 384 k-points, spin-polarised): 6.1 min (3,072-point k-mesh for the non-self-consistent bands) and 14 min (10,368-point k-mesh for the non-self-consistent bands) on 4 vCPUs (Intel Xeon).", "Together these used 84 vCPU-minutes."]}}